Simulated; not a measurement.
{"formula": "Zn3CoAl8O16", "space_group": "P-4m2", "property": "piezoelectric response", "method": {"name": "r²SCAN+U (U = 2.3 eV on Co), from the Berry phases and stresses of strained cells, the Born charges and the vibrations at Γ, at 0 K, with those charges from Berry phases, and with the electronic permittivity in HSE06, in its magnetic order", "program": "dft", "known_error": "In our tests of r²SCAN on three crystals like wurtzite, d₃₃ was 2 to 20% from the measured one, and a soft crystal's coefficients, or those whose electrons' and atoms' parts largely cancel, can be much further off; none of those tests was on a magnet."}, "notes": ["Perturbation theory here doesn't take r²SCAN with spin, so the electronic permittivity, on which k² and g rest in part, is HSE06's. In our tests HSE06's electronic permittivity was 5% below the measured one in MnO, and 7 to 25% below PBEsol+U's in four oxides.", "But for a few atoms, the crystal's cell is nearly 2 copies of a smaller one. The smaller cell's bands and phonon branches are folded into this one's zone, so a gap may be direct, or a state or mode lie at Γ, only by that folding.", "The coefficients are the independent ones of one domain, in Voigt's notation, with x along a and y in the plane of a and b. e is for a held strain, and d for a free crystal. Both change sign in the inverted crystal.", "The remaining notes are on the crystal's structure and ground state.", "In our tests on oxides, the gap in r²SCAN with a U missed measured ones by 0.5 eV on average, and was about as often too wide as too narrow.", "r²SCAN+U can choose the wrong magnetic order, or give one to a crystal that really has none."], "caution": "Some of these results are doubtful; see the notes after them.", "values": {"largest_longitudinal_e_C_per_m2": 0.01, "largest_longitudinal_d_pC_per_N": 0.0, "largest_shear_d_pC_per_N": 0.1, "size_of_hydrostatic_d_pC_per_N": 0.0, "largest_longitudinal_g_mV_m_per_N": 0.7, "largest_thickness_coupling_k2_percent": 0.0, "largest_shear_thickness_coupling_k2_percent": 0.0, "largest_clamped_film_e31f_C_per_m2": 0.01, "largest_harvesting_figure_GPa": 0.0, "e_C_per_m2": {"e15": -0.01, "e31": -0.01}, "d_pC_per_N": {"d15": -0.1, "d31": 0.0}, "elastic_constants_GPa": {"C11": 382, "C12": 88.7, "C13": 168, "C33": 303, "C44": 147, "C66": 67.6}}, "structure": {"cell": {"a": 5.718, "c": 8.086}, "sites": [["Zn", "1a", 0, 0, 0], ["Zn", "2g", 0, 0.5, 0.2498], ["Co", "1c", 0.5, 0.5, 0.5], ["Al", "4j", 0.25, 0, 0.3746], ["Al", "4k", 0.2497, 0.5, 0.8753], ["O", "4j", 0.2218, 0, 0.6108], ["O", "4j", 0.2781, 0, 0.1386], ["O", "4k", 0.2206, 0.5, 0.6402], ["O", "4k", 0.2784, 0.5, 0.1109]], "relaxed_in": "r²SCAN+U (U = 2.3 eV on Co)", "starting_structure": "a calculated one from the Alexandria database"}, "ground_state": {"method": "r²SCAN+U", "program": "dft", "energy_above_hull_meV_per_atom": 0, "magnetic_order": "antiferromagnetic"}, "notes_on_the_results": {"notes": ["The longitudinal e is largest in size along (x, y, z) = (0.82, 0.00, 0.58), at −0.01 C/m². Of that, −0.02 comes from the electrons with the atoms held, and +0.01 from the atoms' shifts.", "A plate's most nearly longitudinal thickness vibration has a coupling k² of under 0.1%, however the plate is cut. A shear thickness vibration's k² is under 0.1% in any cut.", "In a film that its substrate holds in the plane, the transverse coefficient e₃₁,f, which is the charge on its faces for a stretch in the plane, is up to 0.01 C/m² in size, with the film's normal along the lattice's [110]. The harvesting figure e₃₁,f²/ε is under 0.1 GPa.", "In size, the largest longitudinal d is 0.0 pC/N, along (x, y, z) = (0.82, 0.00, 0.58). The largest voltage coefficient g of a plate with electrodes on its faces, which is d over the free crystal's permittivity, both along its normal, is 0.7 mV m/N, along (x, y, z) = (0.82, 0.00, 0.58). The largest shear coefficient of any cut is 0.1 pC/N in size, with the field along a, and the shear in a plane that contains the field. The crystal isn't polar, so an equal pressure on all sides gives no polarisation.", "No total e here reaches 0.1 C/m², and two programs' values can differ by 0.02 C/m², so e and the figures that follow from it are rough.", "For comparison, the crystal was relaxed again and calculated wholly in PBEsol, with a U of 3.32 eV on Co. Its volume there is 0.4% larger. Its gap on the k-mesh is then 3.60 eV. That gives a largest longitudinal e of 0.03 C/m² and d of 0.1 pC/N. That relaxation, and any run in PBEsol with phonons or Berry phases, count in this record's times, but not in its values."]}, "run_times": {"this_property": ["r²SCAN+U finite-difference Γ-point phonons with their ground state (56 atoms, 16 k-points, spin-polarised): 11 min on 16 vCPUs (AMD EPYC).", "r²SCAN+U single point with Berry-phase polarisation, 37 runs (56 atoms, 3×3×3 k-mesh, spin-polarised): 16 to 52 s each on 16 vCPUs, summing to 21 min.", "HSE06 single point (56 atoms, 9 k-points, spin-polarised): 4.5 min on 16 vCPUs (AMD EPYC).", "HSE06 DFPT permittivity and Born charges with their ground state (56 atoms, 9 k-points, further k-points of its own for the field's response, spin-polarised): 5.0 min on 32 vCPUs (AMD EPYC).", "PBEsol+U single point, 2 runs (56 atoms, 16 k-points, spin-polarised): 25 to 28 s each on 4 vCPUs (AMD EPYC).", "PBEsol+U single point (56 atoms, 75 k-points, spin-polarised): 27 s on 16 vCPUs (AMD EPYC).", "PBEsol+U search for the lowest filling of the orbitals (56 atoms, 9 k-points, spin-polarised, light settings): 32 s on 4 vCPUs (AMD EPYC).", "PBEsol+U relaxation (56 atoms, 16 k-points, spin-polarised, 5 steps): 16 s on 16 vCPUs (AMD EPYC).", "PBEsol+U single point with band energies, 2 runs (56 atoms, 75 k-points, spin-polarised): 38 s (bands at 14 k-points) and 60 s (bands at 38 k-points) on 16 vCPUs (AMD EPYC).", "PBEsol+U DFPT Γ-point phonons, permittivity and Born charges with their ground state (56 atoms, 16 k-points, further k-points of its own for the field's response, spin-polarised): 5.0 min on 16 vCPUs (AMD EPYC).", "PBEsol+U single point with Berry-phase polarisation (56 atoms, 3×3×3 k-mesh, spin-polarised): 39 s on 4 vCPUs (AMD EPYC).", "PBEsol+U single point with Berry-phase polarisation, 4 runs (56 atoms, 3×3×3 k-mesh, spin-polarised): 19 to 26 s each on 16 vCPUs (AMD EPYC), summing to 86 s.", "Together these used 15 vCPU-hours."]}}